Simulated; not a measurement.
{"formula": "Cu2CdSiS4", "space_group": "Pmn2_1", "property": "relaxed structure and ground state", "method": {"name": "vdW-DF3-opt2", "program": "VASP 6.6.1", "in_general": "The crystal is relaxed with density functional theory in VASP, a plane-wave PAW code, using vdW-DF3-opt2, a nonlocal van der Waals functional, with spin. DFT starts from a learned potential's guess (PET-MAD or PET-OMat) where that lies near the starting structure, and from the starting structure too where the guess goes far. A few collinear magnetic orders are tried wherever a moment survives, and the relaxation keeps the starting symmetry unless such an order lowers it. All this is at 0 K, for perfectly ordered crystals, without zero-point energy, spin–orbit coupling or a Hubbard U. VASP gives the energies, forces and stresses, and our own optimiser moves the atoms and the cell, with the stress corrected for the finite cutoff."}, "values": {"volume_Å3_per_atom": 19.16, "density_g_per_cm3": 4.29, "formation_energy_eV_per_atom": -0.558, "band_gap_eV": 0.99, "least_direct_gap_eV": 0.99, "magnetic_order": "none"}, "structure": {"cell": {"a": 7.612, "b": 6.442, "c": 6.251}, "sites": [["Cu", "4b", 0.2482, 0.1765, 0], ["Cd", "2a", 0, 0.348, 0.496], ["Si", "2a", 0, 0.6803, 0.9921], ["S", "2a", 0, 0.3571, 0.9016], ["S", "2a", 0, 0.7091, 0.3361], ["S", "4b", 0.2251, 0.8415, 0.8645]], "relaxed_in": "vdW-DF3-opt2", "starting_structure": "a calculated one from the Materials Project", "before_relaxation": {"space_group": "Pmn2_1", "cell": {"a": 7.661, "b": 6.495, "c": 6.284}, "sites": [["Cu", "4b", 0.2482, 0.1756, 0], ["Cd", "2a", 0, 0.349, 0.497], ["Si", "2a", 0, 0.6812, 0.993], ["S", "2a", 0, 0.3594, 0.9047], ["S", "2a", 0, 0.7099, 0.3356], ["S", "4b", 0.2239, 0.8411, 0.8655]]}}, "notes_on_the_results": {"notes": ["Relaxed Cu₂CdSiS₄: space group Pmn2_1, 16 atoms in the primitive cell, 19.16 Å³ per atom, 4.29 g/cm³", "Neighbours: Cu has 4 S (2 at 2.29, 1 at 2.30 and 1 at 2.32 Å) [CuS₄ tetrahedron, angles 101 to 114°]. Cd has 4 S (1 at 2.53, 1 at 2.54 and 2 at 2.56 Å) [CdS₄ tetrahedron]. Si has 4 S at 2.16 Å [SiS₄ tetrahedron, angles 105 to 112°]. S1 has 1 Si at 2.16 Å, 2 Cu at 2.30 Å and 1 Cd at 2.54 Å. S2 has 1 Si at 2.16 Å, 2 Cu at 2.29 Å and 1 Cd at 2.53 Å. S3 has 1 Si at 2.16 Å, 2 Cu at 2.29 and 2.32 Å and 1 Cd at 2.56 Å. The shortest Cu–Cd distance is 3.61 Å, Cu–Si 3.71 Å, Cd–Si 3.77 Å and Cu–Cu 3.78 Å.", "Formation energy: −0.558 eV per atom, from fcc Cu (space group Fm-3m), hcp Cd (space group P6_3/mmc), Si (space group Fd-3m) and orthorhombic S₈ (space group Fddd).", "Magnetism: no moments survive from a start with parallel spins.", "Band gap (vdW-DF3-opt2): 0.99 eV, direct, at Γ."]}, "run_times": {"this_calculation": ["VASP, vdW-DF3-opt2 single point, 3 runs (16 atoms): from 46 s (3×3×3 k-mesh, spin-polarised, light settings) to 87 s (64 k-points) on 32 vCPUs (AMD EPYC), summing to 3.3 min.", "The learned potential PET-OMat, finite-difference Hessian to precondition DFT's relaxation (16 atoms): 12 s on 4 vCPUs (AMD EPYC).", "VASP, vdW-DF3-opt2 relaxation (16 atoms, 36 k-points, 3 steps): 2.0 min on 32 vCPUs (AMD EPYC).", "VASP, vdW-DF3-opt2 single point with band energies (16 atoms, 72 k-points, bands at 99 k-points): 3.0 min on 32 vCPUs (AMD EPYC).", "Together these used 4.4 vCPU-hours."]}}